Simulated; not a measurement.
{"formula": "Hg2USe2", "space_group": "C2/m", "property": "electric field gradients and quadrupole couplings", "method": {"name": "r²SCAN+rVV10", "program": "dft", "known_error": "These runs use the DFT code's usual PAW data, as the ground state did."}, "notes": ["The gradients are for atoms at rest. Vzz is the tensor's principal value of largest size. A coupling is the size of eQVzz/h, for the isotope's tabulated quadrupole moment Q (Stone, IAEA, INDC(NDS)-0833, 2021).", "Spin–orbit coupling is left out, which can move the gradients at and beside Hg and U. In our tests it moved some heavy elements' by next to nothing, and Bi's in Bi₂Se₃ by over half.", "We haven't compared a gradient at Hg with measurement, so the known error doesn't cover it.", "The gradients are those of the magnetic state, whose order, uneven filling of the orbitals or slight distortion can give a site a gradient or an asymmetry that the structure's symmetry forbids. Where it makes a site's atoms differ, the largest is given. An NQR line leaves out the hyperfine field of that order, which would split it.", "The remaining notes are on the crystal's structure and ground state.", "A partly filled 5f shell has several states in r²SCAN, and a calculation can end in one that is up to 0.1 eV per atom above the lowest, with another gap and another ranking of the magnetic orders. In our tests, r²SCAN's volumes for metals with moments on uranium ran from 4% too small to 7% too large.", "DFT can miss strong correlation in the 5f bands of uranium, so the real states at the Fermi level may be quite different.", "r²SCAN+rVV10 can give a metal moments that are too large, or that the real one lacks, and can choose the wrong order."], "caution": "Some of these results are doubtful; see the notes after them.", "structure": {"cell": {"a": 7.5, "b": 4.28, "c": 9.159, "beta": 106.05}, "sites": [["Hg", "4i", 0.1377, 0, 0.4176], ["U", "2a", 0, 0, 0], ["Se", "4i", 0.3899, 0, 0.1687]], "relaxed_in": "r²SCAN+rVV10", "starting_structure": "a calculated one from the Alexandria database"}, "values": {"sites": {"Hg": {"Vzz_1e21_V_per_m2": 4.5, "asymmetry": 0.06, "Vzz_axis": "at 56° to its shortest bond (to Hg)", "isotope": "201Hg", "quadrupole_coupling_size_MHz": 42.1, "highest_NQR_line_MHz": 21.1}, "U": {"Vzz_1e21_V_per_m2": null}, "Se": {"Vzz_1e21_V_per_m2": 1.19, "asymmetry": 0.71}}}, "ground_state": {"method": "r²SCAN+rVV10", "program": "dft", "energy_above_hull_meV_per_atom": 95, "magnetic_order": "ferromagnetic", "kind_of_order_is_decided_in_this_method": false}, "notes_on_the_results": {"notes": ["In 10²¹ V/m², Vzz comes out as +12.9 (asymmetry 0.29) at U. That isn't given as a value, since the f shell may be partly filled, and this calculation can't be relied on for which of its orbitals are filled.", "At Se, a coarser mesh of k-points may change the gradient by up to a quarter, or by 0.04 × 10²¹ V/m² where it is small.", "The remaining notes are on the crystal's structure and ground state.", "The crystal's relaxation moved far from the starting structure.", "The crystal's structure is within 0.1 Å of space group R-3m.", "The crystal's strongest bonds, judged by their lengths, formed layers before its relaxation, and now form a three-dimensional network.", "The ground state's moments on uranium are the spins alone, without the orbital moments that spin–orbit coupling brings. The real moments on uranium, and their order, may be quite different, and in many such metals they vanish.", "The magnetic order is undecided, since the lowest states are too close to rank with confidence."]}, "run_times": {"this_property": ["r²SCAN+rVV10 single point with electric field gradients (5 atoms, 2,888 k-points, spin-polarised): 4.7 min on 16 vCPUs (Intel Xeon).", "r²SCAN+rVV10 single point with electric field gradients on a coarser k-mesh as a check (5 atoms, 1,575 k-points, spin-polarised): 91 s on 16 vCPUs (Intel Xeon).", "Together these used 99 vCPU-minutes."]}}